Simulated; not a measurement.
{"formula": "TaRhPt3", "space_group": "C2/c", "property": "electric field gradients and quadrupole couplings", "method": {"name": "r²SCAN", "program": "dft", "known_error": "These runs use's own PAW data, which differ from the ground state's."}, "notes": ["The gradients are for atoms at rest. Vzz is the tensor's principal value of largest size. A coupling is the size of eQVzz/h, for the isotope's tabulated quadrupole moment Q (Stone, IAEA, INDC(NDS)-0833, 2021). A site's number counts its element's sites in the structure's order.", "Spin–orbit coupling is left out, which can move the gradients at and beside Ta and Pt. In our tests it moved some heavy elements' by next to nothing, and Bi's in Bi₂Se₃ by over half."], "caution": "Some of these results are doubtful; see the notes after them.", "values": {"sites": {"Ta": {"Vzz_1e21_V_per_m2": 8.8, "asymmetry": 0.3, "isotope": "181Ta", "quadrupole_coupling_size_MHz": 674, "highest_NQR_line_MHz": 143}, "Rh": {"Vzz_1e21_V_per_m2": -4.65, "asymmetry": 0.73}, "Pt1": {"Vzz_1e21_V_per_m2": 1.76, "asymmetry": 0.66, "Vzz_axis": "at 90° to its shortest bond (to Pt)"}, "Pt2": {"Vzz_1e21_V_per_m2": 2.1, "asymmetry": 0.98}, "Pt3": {"Vzz_1e21_V_per_m2": 5.51, "asymmetry": 0.13, "Vzz_axis": "at 71° to its shortest bond (to Pt)"}}}, "structure": {"cell": {"a": 4.839, "b": 13.956, "c": 4.816, "beta": 110.33}, "sites": [["Ta", "4e", 0, 0.1511, 0.25], ["Rh", "4e", 0, 0.3481, 0.25], ["Pt", "4e", 0, 0.5522, 0.25], ["Pt", "4e", 0, 0.7476, 0.25], ["Pt", "4e", 0, 0.9466, 0.25]], "relaxed_in": "r²SCAN", "starting_structure": "a calculated one from the Alexandria database"}, "ground_state": {"method": "r²SCAN", "program": "dft", "energy_above_hull_meV_per_atom": 57, "magnetic_order": "none"}, "notes_on_the_results": {"notes": ["By Löwdin's projections in the DFT code, Pt1's d orbitals hold 8.91 electrons, and dxy + dx²−y² − (dxz + dyz)/2 − dz² is +0.01, with z along the axis of Vzz; Pt2's d orbitals hold 8.88 electrons, and dxy + dx²−y² − (dxz + dyz)/2 − dz² is +0.04, with z along the axis of Vzz; Pt3's d orbitals hold 8.94 electrons, and dxy + dx²−y² − (dxz + dyz)/2 − dz² is +0.01, with z along the axis of Vzz. These counts move charge from anions to cations, so they compare only between sites with like neighbours, and to about 0.03 electron. A positive imbalance makes Vzz more positive, but uneven p orbitals, which aren't counted, often outweigh it.", "The gradient at Pt1, Pt2 and Pt3 is what is left of large parts that cancel.", "At Ta and Rh, a coarser mesh of k-points may change the gradient by up to a quarter, or by 0.04 × 10²¹ V/m² where it is small.", "We haven't compared a gradient at Pt1, Pt2 and Pt3 with measurement, so the known error doesn't cover it.", "Where the asymmetry is near 1, Vzz's sign and axis say little."]}, "run_times": {"this_property": ["r²SCAN single point with electric field gradients (10 atoms, 2,700 k-points): 2.0 min on 16 vCPUs (Intel Xeon).", "r²SCAN single point with electric field gradients on a coarser k-mesh as a check (10 atoms, 1,512 k-points): 2.0 min on 16 vCPUs (Intel Xeon).", "r²SCAN single point (10 atoms, 600 k-points): 13 s on 16 vCPUs (AMD EPYC).", "Together these used 67 vCPU-minutes."]}}